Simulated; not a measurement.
{"formula": "C20H13N3OS", "space_group": "P-1", "property": "band gap", "method": {"name": "HSE06, without phonons or spin–orbit coupling, but for the values that name the coupling", "program": "dft", "known_error": ""}, "notes": ["HSE06's band edges were sought on its k-mesh, at points where the ground state's bands lie at or near their edges, and where its own levels pointed to a narrower gap. So a place that symmetry doesn't fix is usually taken from those bands, and is only rough.", "Coordinates of k are in the reciprocal axes of the conventional cell."], "values": {"band_gap_eV": 2.28, "gap_type": "indirect", "valence_top_at": "zone-boundary point k = (0.5, 0, 0)", "conduction_bottom_at": "zone-boundary point k = (0.5, −0.5, 0.5)", "least_direct_gap_eV": 2.31, "least_direct_gap_at": "near k = (0.33, 0.29, −0.31)", "band_gap_with_spin_orbit_eV": 2.28}, "structure": {"cell": {"a": 8.77, "b": 8.965, "c": 10.227, "alpha": 112.13, "beta": 91.66, "gamma": 91.9}, "sites": [["C", "2i", 0.0172, 0.2297, 0.1462], ["C", "2i", 0.0275, 0.5262, 0.2533], ["C", "2i", 0.0763, 0.3814, 0.1572], ["C", "2i", 0.091, 0.6813, 0.2578], ["C", "2i", 0.088, 0.4885, 0.6559], ["C", "2i", 0.1009, 0.8205, 0.3824], ["C", "2i", 0.0975, 0.7893, 0.7699], ["C", "2i", 0.1496, 0.6934, 0.136], ["C", "2i", 0.1513, 0.6442, 0.6689], ["C", "2i", 0.1634, 0.9391, 0.7822], ["C", "2i", 0.1729, 0.9614, 0.3862], ["C", "2i", 0.2212, 0.8346, 0.1382], ["C", "2i", 0.2279, 0.0639, 0.7888], ["C", "2i", 0.2376, 0.968, 0.2652], ["C", "2i", 0.3186, 0.1935, 0.7804], ["C", "2i", 0.3921, 0.461, 0.8625], ["C", "2i", 0.4058, 0.1086, 0.1679], ["C", "2i", 0.4258, 0.1569, 0.6745], ["C", "2i", 0.4822, 0.72, 0.3351], ["C", "2i", 0.5015, 0.4358, 0.7617], ["H", "2i", 0.0618, 0.1234, 0.0675], ["H", "2i", 0.0562, 0.8169, 0.4785], ["H", "2i", 0.1382, 0.5901, 0.0369], ["H", "2i", 0.1637, 0.3836, 0.0848], ["H", "2i", 0.1829, 0.0677, 0.4827], ["H", "2i", 0.2637, 0.8398, 0.0415], ["H", "2i", 0.3338, 0.1129, 0.0801], ["H", "2i", 0.3781, 0.5814, 0.9405], ["H", "2i", 0.3983, 0.7444, 0.4155], ["H", "2i", 0.4349, 0.0326, 0.6038], ["H", "2i", 0.4261, 0.4644, 0.239], ["H", "2i", 0.4754, 0.003, 0.1306], ["H", "2i", 0.4813, 0.2163, 0.2112], ["O", "2i", 0.3167, 0.1073, 0.2816], ["N", "2i", 0.1534, 0.3667, 0.5549], ["N", "2i", 0.2623, 0.6358, 0.5791], ["N", "2i", 0.3017, 0.3445, 0.8739], ["S", "2i", 0.2797, 0.4469, 0.4877]], "relaxed_in": "r²SCAN+rVV10", "starting_structure": "a measured one from the Crystallography Open Database"}, "ground_state": {"method": "r²SCAN+rVV10", "program": "dft", "energy_above_hull_meV_per_atom": 297, "band_gap_eV": 1.72, "magnetic_order": "none"}, "notes_on_the_results": {"notes": ["Spin–orbit coupling doesn't change the gap in r²SCAN on this structure, and so is taken not to change HSE06's.", "The remaining notes are on the crystal's structure and ground state.", "Its volume ends 6% smaller than in the measured structure from which it began. The calculation leaves out thermal and zero-point expansion."]}, "run_times": {"this_property": ["HSE06 single point with band energies (76 atoms, 12 k-points, bands at 7 k-points): 88 s on 32 vCPUs (Intel Xeon).", "r²SCAN single point, 2 runs (76 atoms): 30 s (18 k-points) and 62 s (72 k-points) on 16 vCPUs (Intel Xeon).", "r²SCAN single point with band energies, 3 runs (76 atoms, 18 k-points): from 22 s (bands at 15 k-points) to 46 s (bands at 55 k-points) on 16 vCPUs (Intel Xeon), summing to 99 s.", "r²SCAN+SOC single point with band energies (76 atoms, 18 k-points, with a search for the band edges over many further k-points): 75 s on 16 vCPUs (Intel Xeon).", "Together these used 2.0 vCPU-hours.", "Of these, the runs added for a study of the band edges with spin–orbit coupling (methods run: r²SCAN, r²SCAN+SOC) used 71 vCPU-minutes.", "A calculation may also rest on runs that weren't added for it."]}}